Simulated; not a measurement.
{"formula": "SrCu2AgSb2", "space_group": "P-3m1", "property": "Bader charges", "method": {"name": "r²SCAN, with Bader's analysis of the density", "program": "our DFT code", "known_error": "In our tests on over 100 crystals, our DFT code's and VASP's mean charges of an element differed by 0.01 e in the median, and by about 0.3 e at most, in perchlorates, where our DFT code's match a calculation with all the electrons."}, "notes": ["A Bader charge is not an oxidation state: in a salt it's usually smaller, and in an alloy it also counts how the atoms share the space.", "Our own script averages the atoms' charges, and gives any maximum of the density on a bond between two like atoms of a non-metal or metalloid to those atoms.", "Electrons between the atoms, as in an electride, count as an atom's unless the density has a maximum there.", "The values leave out spin–orbit coupling."], "structure": {"cell": {"a": 4.413, "c": 7.882}, "sites": [["Sr", "1a", 0, 0, 0], ["Cu", "2d", "1/3", "2/3", 0.3684], ["Ag", "1b", 0, 0, 0.5], ["Sb", "2d", "1/3", "2/3", 0.728]], "relaxed_in": "r²SCAN", "starting_structure": "a calculated one from the Open Quantum Materials Database"}, "values": {"mean_charges_e": {"Sr": 1.39, "Cu": 0.03, "Ag": 0.01, "Sb": -0.72}, "mean_basin_volumes_Å3": {"Sr": 20.4, "Cu": 14.9, "Ag": 17.8, "Sb": 32.5}}, "ground_state": {"method": "r²SCAN", "program": "our DFT code", "energy_above_hull_meV_per_atom": 87, "magnetic_order": "none"}, "run_times": {"this_property": ["Our DFT code, r²SCAN single point with Bader charges (6 atoms, 847 k-points): 17 s on 4 vCPUs (AMD EPYC)."]}}